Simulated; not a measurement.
{"property": "XPS core-level shifts at a defect", "host": "α-quartz SiO₂", "formula": "SiO2", "space_group": "P3_221", "defect": "Hf on a site of Si next to a vacancy of Si", "symbol": "Hf_Si–v_Si(0)", "charge": 0, "series": ["Core-level shifts of Hf in α-quartz SiO₂", "Core-level shifts of the host's atoms around a guest on a site of Si next to a vacancy of Si in α-quartz SiO₂"], "method": "Every value is calculated by DFT, and not measured, in the plane-wave PAW program VASP 6.6.1. The cell has 144 sites, on a lattice from r²SCAN in our DFT code, with one mean-value k-point, a cutoff of 410 eV and the PAW files Hf_sv_GW, O and Si_GW. The start is the lowest state of this charge in an earlier search of many sites, shapes and spins, in r²SCAN and HSE06. Its relaxation is in the meta-GGA r²SCAN, as a closed shell. That state's bonds, charges and core levels are used to choose at most three atoms, within 5.5 Å of the defect. On that structure, r²SCAN, the screened hybrid HSE06 and the GGA PBEsol give each one's binding energy as the difference of two total energies (ΔSCF), without and with a whole core hole. Its electron leaves the cell, the valence electrons relax, and the atoms and the other core electrons are held. The hole has no spin, and there is no spin–orbit coupling. Such an energy holds a constant of the PAW file, so only its shift is given, from a reference in the same supercell. Our own code aligns each cell with the perfect one by its far atoms' core levels, and takes out the potential of a charged defect's images, as Kumagai and Oba's point charges (Phys. Rev. B 89, 195205) in the crystal's calculated static permittivity. Bader charges are from critic2, with the smooth valence density summed in the whole density's basins, so they can differ from all-electron ones. The warm-ups start from neutral atoms' density, which in a charged cell draws a harmless warning from VASP's mixer (BRMIX).", "definitions": "A positive shift is to a higher binding energy. It's that between two peaks of one sample, with one Fermi level, in the limit of few defects. A defect that moves the Fermi level also moves all the peaks together, which isn't counted. A charged defect's own potential is counted, with no screening by free carriers or by a nearby defect of the other sign. The initial-state part is from the Kohn–Sham core level in the ground state, and the screening part is the rest, which is negative where the electrons screen the hole better than at the reference. The final state is the one that an SCF with a closed shell reached, and there are no satellites, widths or intensities. Few atoms lie beside a dilute defect, so a shift doesn't show that its peak could be seen. A small v is a vacancy.", "lab_check": "This method missed its lab check, whose mark was a mean miss of 25%. On 36 shifts of a host's atom with one or two known bonds changed, r²SCAN's mean miss was 0.63 eV, or 56% of the measured shifts' mean size (59% in HSE06 and 52% in PBEsol). Of the 34 that were measured at 0.3 eV or more, it gave 33 the right sign and 1 almost no shift, but it gave the smaller shift of Si–H in silicon the wrong sign. All are lines of O, C, Si, Ge or As, so no metal's line was checked, and none was measured at a lone defect in a bulk crystal. They are of the same bond at a surface, at an interface or in a film, where its strain, screening and charge differ. Our shift was too large in 13 of the 14 where our defect was charged (mostly O–H), and too small in 15 of the 22 where it was neutral. On 6 shifts between two forms of a guest, mostly in heavily doped or implanted samples, r²SCAN's mean miss was 2.55 eV (89%), with every sign right. Most of that miss is from two shifts in SiO₂ between forms of opposite charge, which it made about 2.5 times too large.", "known_error": "In our tests in r²SCAN, a cell about twice as large moved 35 shifts at 16 charged defects by a mean 0.02 eV (1.5% of their mean size) and at most 0.08, and 12 shifts at 6 neutral ones by a mean 0.04 eV (6%) and at most 0.15, at a deep defect in silicon. A cutoff of 600 eV with harder PAW files for the light elements moved 20 shifts by a mean 0.01 eV (0.7%). Like atoms' core levels in the perfect cells differ by up to 0.04 eV, and mostly by under 0.01, so a shift of under 0.1 eV means little. Searching 61 defects again, with three times the random moves, found a lower state at 7 of their 183 stable charges (4%).", "notes": ["In our tests on a few gas molecules, this PAW file for Hf, with its frozen core, made Hf 4f shifts from the HfO₂ molecule's line about 0.3 eV (19%) larger than all-electron ΔSCF's in PySCF."], "lines": [{"line": "Hf 4f", "atom": "Hf2", "which": "the defect's own Hf", "neighbours_in_r²SCAN": "6 O at 1.89 to 2.77 Å", "Bader_charge_in_r²SCAN_e": 2.65, "against": "the line of Hf_Si(0) in the same crystal", "shift_eV": {"r²SCAN": 0.45, "HSE06": 0.51, "PBEsol": 0.38}, "agreement_between_methods": "The three methods agree on the sign. They span 0.13 eV, or 29% of their mean size.", "parts_in_r²SCAN_eV": {"initial_state": 0.6, "screening": -0.15}, "alignment_and_images_included_in_r²SCAN_eV": -0.08, "reference_sites_in_r²SCAN": [{"neighbours": "4 O at 1.92 to 1.93 Å", "Bader_charge_e": 2.58}]}, {"line": "O 1s", "atom": "O1", "which": "part of the defect itself, on no site of O's own or sharing one", "neighbours_in_r²SCAN": "2 O at 1.44 to 1.48 Å and 1 Hf at 2.44 Å", "Bader_charge_in_r²SCAN_e": -0.14, "against": "the line of O in the perfect crystal", "note": "With the hole the lowest empty level lies only 0.12 eV in r²SCAN and 0.03 eV in PBEsol above the highest filled one, at this k-point, and the far atoms feel only part of the charge that they do of a hole in the perfect crystal (63% in PBEsol). So some charge may have fallen towards that hole, or another final state may lie close by, and this shift is less sure.", "shift_eV": {"r²SCAN": 3.84, "HSE06": 4.25, "PBEsol": 3.7}, "agreement_between_methods": "The three methods agree on the sign. They span 0.55 eV, or 14% of their mean size.", "parts_in_r²SCAN_eV": {"initial_state": 5.13, "screening": -1.29}, "alignment_and_images_included_in_r²SCAN_eV": -0.02, "reference_sites_in_r²SCAN": [{"neighbours": "2 Si at 1.61 to 1.62 Å", "Bader_charge_e": -1.62}]}, {"line": "O 1s", "atom": "O5", "which": "of the O at and around the defect, the one with the largest negative initial-state shift, which is on or near a site of its own, 1.7 Å from the nearest part of the defect", "neighbours_in_r²SCAN": "1 Si at 1.60 Å and 1 Hf at 2.05 Å", "Bader_charge_in_r²SCAN_e": -1.48, "against": "the line of O in the perfect crystal", "shift_eV": {"r²SCAN": -1.88, "HSE06": -1.85, "PBEsol": -1.79}, "agreement_between_methods": "The three methods agree on the sign. They span 0.09 eV, or 5% of their mean size.", "parts_in_r²SCAN_eV": {"initial_state": -1.24, "screening": -0.64}, "alignment_and_images_included_in_r²SCAN_eV": -0.02, "reference_sites_in_r²SCAN": [{"neighbours": "2 Si at 1.61 to 1.62 Å", "Bader_charge_e": -1.62}]}], "structure_in_r²SCAN": {"shape": "One O lies between the sites, with 2 O at 1.44 to 1.48 Å and 1 Hf at 2.44 Å. One Hf lies about midway between a 4-fold site of Si and a 2-fold site of O, both empty, with 6 O at 1.89 to 2.77 Å. A 4-fold site of Si is empty, 1.27 Å from the O and 2.25 Å from the Hf. Those two atoms are 2.44 Å apart.", "largest_force_eV_per_Å": 0.03, "triplet_above_the_closed_shell_at_this_structure_and_k_point_eV": 3.47, "nearest_and_most_shifted_atoms": {"columns": "atom, x, y and z (Å from the defect's middle), Bader charge (e), and initial-state shift (eV; Hf 4f, O 1s and Si 2p) from its own site in the perfect crystal, or for one of the defect's own atoms from its reference", "rows": ["O1 0.270 1.022 -0.084 -0.14 +5.13", "Hf2 0.370 -1.303 0.664 +2.65 +0.60", "O3 -1.075 1.054 0.527 -0.77 +2.56", "O4 0.137 1.012 -1.522 -0.73 +2.41", "O5 -1.071 -1.323 -0.800 -1.48 -1.24", "O6 1.026 -2.893 -0.131 -1.42 -0.68", "O7 -0.461 -2.100 2.209 -1.42 -0.54", "O8 2.081 -1.080 1.771 -1.49 -1.01", "Si9 0.765 2.394 -2.293 +3.21 +0.53", "Si10 -1.477 2.513 1.347 +3.21 +0.65", "O11 0.820 3.504 -1.146 -1.61 +0.35", "Si12 -1.500 -2.073 -2.149 +3.21 -0.53", "O13 -0.162 2.962 2.142 -1.61 +0.37", "O14 3.296 1.440 0.048 -1.62 +0.19", "Si15 -1.814 -1.908 3.034 +3.23 -0.35", "O16 2.301 2.075 2.406 -1.61 +0.16"]}, "references": {"Hf_Si(0)": "One Hf lies on a 4-fold site of Si, with 4 O at 1.92 to 1.93 Å."}, "primitive_cell_Å": ["4.9192 0.0000 0.0000", "-2.4596 4.2602 0.0000", "0.0000 0.0000 5.4160"], "supercell_matrix": [[-2, 1, 0], [-2, -3, 0], [2, 1, 2]], "nearest_image_Å": 13}, "run_times": ["r²SCAN relaxation in VASP, with core levels and a triplet's single point (143 atoms): 872 s on 16 vCPUs (AMD EPYC).", "r²SCAN relaxation of the perfect cell in VASP, with core levels and Bader charges (144 atoms): 271 s on 16 vCPUs (Intel Xeon).", "r²SCAN relaxation in VASP, with core levels, a triplet's single point and Bader charges (144 atoms): 820 s on 16 vCPUs (AMD EPYC).", "r²SCAN single point in VASP, and its Bader charges in critic2, 3 runs (143 to 144 atoms): 191 to 223 s each on 16 vCPUs (AMD EPYC).", "r²SCAN single points without a core hole and with each, in VASP, from a semilocal warm-up, 3 runs (143 to 144 atoms): 248 to 1,164 s each on 16 vCPUs (AMD EPYC).", "HSE06 single point without a core hole, in VASP, from a semilocal warm-up, 3 runs (143 to 144 atoms): 608 to 682 s each on 16 vCPUs (AMD EPYC, Intel Xeon).", "HSE06 single point with a core hole, in VASP, from a semilocal warm-up, 5 runs (143 to 144 atoms): 669 to 1,864 s each on 16 vCPUs (AMD EPYC, Intel Xeon).", "PBEsol single points without a core hole and with each, in VASP, from a semilocal warm-up, 3 runs (143 to 144 atoms): 157 to 430 s each on 16 vCPUs (AMD EPYC).", "PBEsol single point without a core hole, in VASP, from a semilocal warm-up (144 atoms): 74 s on 16 vCPUs (Intel Xeon)."]}